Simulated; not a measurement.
{"title": "H₂O forming from OH and a neighbouring OH, on bare anatase TiO₂(001) (after 2 HBr)", "sort": "an anion's removal by a neighbour's proton", "process": "chemical etching, by neutral molecules or atoms in a vacuum, with no ions, light or solvent", "equation": "*OH + *OH → *O + H₂O(g)", "notation": "A star marks an atom that is bound to the rest of the solid, a dot a dangling bond, and (g) one molecule or atom in the gas.", "surface": "bare anatase TiO₂(001). The surface had already been through *Ti + *O + HBr(g) → *Ti–Br + *O–H. Then came *Ti + *O + HBr(g) → *Ti–Br + *O–H. Each earlier step gave the lowest such product that a search found, whatever its barrier. Their halogens were then tried in other places nearby, which gave the lower form from which the energies count. Paths were sought from the form before that move.", "series": [{"series": "An anion takes a neighbour's proton and leaves (the earlier steps: 2 × HBr)", "what_changes": "the surface and its site", "here": "bare anatase TiO₂(001); OH"}], "method": {"slab": "The slab was cut from the bulk crystal, with 4 trilayers, of which the lowest 2 are held. Its back is bare and relaxed. For this record DFT relaxed all but the 54 held atoms of the slab's 112 (Ti₃₆H₂O₇₂Br₂), in a periodic cell of 11.33 by 11.33 Å at 90° (1.28 nm²) that is 22.5 Å high.", "dft": "Plane-wave PAW DFT, with a cutoff of 540 eV (around which the plane waves fade out), a 2×2 mesh of k-points shifted from Γ by 0.5 and 0.5 of a step, Gaussian smearing of 0.01 eV and a dipole correction. Each gas is one molecule in a box, at the same cutoff. Structures were converged on r²SCAN+rVV10's own forces, to 0.03 eV/Å unless a doubt says otherwise, by our optimiser, in which a learned potential only chooses the next point. Each energy is then a single point with a search for lower electronic states, magnetic ones included. The values in HSE06-D3(BJ), rev-vdW-DF2, RPBE and ωB97M-V are such single points on r²SCAN+rVV10's structures, and not those methods' own minima or saddles. RPBE has no dispersion term, so can put a state that dispersion binds, as it does a large adsorbed molecule, far too high.", "search": "Paths were searched with the potential PET-MAD (PET-MAD-S 1.6, learned from r²SCAN without spin), with D3(BJ) added. From 2 choices of reacting atoms it relaxed 132 poses with the bonds half made, tried to climb from 17 of them to saddles, and drove the bonds from 10 other starts, and found 21 paths, repeats included. 4 of the lowest paths were then tried in DFT. The record gives the lowest, preferring those without side reactions. Each saddle has a negative curvature in DFT, and was followed down on both sides. A lower path, or another reaction altogether, may exist. Beside those counts, a second search from 38 new starts, with another learned potential, offered DFT one further path. DFT also relaxed another form of the surface before the step, which another step's search on this surface had reached.", "zero_point_terms": "They are harmonic, from the vibrations of 15 atoms at and around the reacting bonds, with all the others held.", "warnings": "The optimiser's points go through the program's interface for dynamics, which can warn of a trajectory's energy whenever the search jumps to an unrelated structure. A real change of electronic state at a given structure shows against its single point, and is then listed as a doubt."}, "known_errors": ["This sort of step hasn't been checked against measurements. Where 17 saddles from the same search were set against experiments, mostly for small molecules on silicon and metals, r²SCAN+rVV10's energy from the gas was off by 0.38 eV on average (70% of their mean size), and too low in 16.", "In a random 44 steps with a whole barrier, a harder search from another seed moved that by a mean 0.04 eV (3%), and lowered no highest saddle by over 0.05 eV, but in two it found only a barrier 0.3 or 0.5 eV (5 or 48%) higher. Of eight with a partial or stray path, it lowered one by 1.05 eV (75% of those barriers' mean). Of 11 with no barrier, it gave a saddle in one. ", "Energies are electronic ones, extrapolated to no smearing, with no zero-point, thermal or entropy terms and no spin–orbit coupling. They hold for this slab and coverage, and the slab's size wasn't varied for this case.", "A surface that earlier steps prepared may not be in its lowest form. "], "doubts": ["This slab is the plain cut, which leaves out any reconstruction of the real clean face. An adsorbate can open its strained Ti–O–Ti bridges.", "Some of these results are doubtful; see the notes after them."], "reacting_bonds": {"mechanism_searched": "A proton moves from OH to OH, which leaves as H₂O.", "site_and_mechanism": "directly", "bonds_to_form": ["O100–H112"], "bonds_to_break": ["O101–H112"], "bonds_free_to_break_or_stay": ["O100–Ti91", "O100–Ti93"]}, "outcome": "One saddle was found on the path. The step's largest rise is from the path's end to the products apart.", "values": [{"quantity": "barrier, for a later part of the step", "definition": "The energy of the saddle less that of the surface before the step. The path itself starts 0.51 eV above the latter, and no barrier between those two was calculated.", "eV": {"r²SCAN+rVV10": 0.58, "HSE06-D3(BJ)": 0.5, "rev-vdW-DF2": 0.53, "RPBE": 0.55, "ωB97M-V": 0.68}, "agreement": "The slab's 4 methods with dispersion span 0.18 eV, or 31% of r²SCAN+rVV10's value.", "zero_point_term_to_add_eV": {"r²SCAN+rVV10": -0.1}}, {"quantity": "reverse barrier, for a part of the step", "definition": "The energy of the saddle less that of the path's end.", "eV": {"r²SCAN+rVV10": 0.93, "HSE06-D3(BJ)": 0.95, "rev-vdW-DF2": 0.88, "RPBE": 0.9, "ωB97M-V": 1.04}, "agreement": "The slab's 4 methods with dispersion span 0.16 eV, or 17% of r²SCAN+rVV10's value.", "zero_point_term_to_add_eV": {"r²SCAN+rVV10": -0.11}}, {"quantity": "largest rise"}, {"quantity": "reaction energy"}, {"quantity": "reaction energy to the lowest product found"}, {"quantity": "reaction energy before anything leaves"}, {"quantity": "desorption energy of what leaves", "definition": "The energy of the products apart less that of the path's end. It includes the surface's relaxation afterwards, and no barrier to it was searched for. In r²SCAN+rVV10 its surface after the step lies 0.36 eV above the lowest product found, so a better way to the gas may need up to that much less.", "eV": {"HSE06-D3(BJ)": 1.06, "rev-vdW-DF2": 0.99, "RPBE": 0.44, "ωB97M-V": 1.04}, "zero_point_term_to_add_eV": {"r²SCAN+rVV10": -0.1}}, {"quantity": "reaction energy, from a lower form of the surface"}], "states": {"about": "All of these are r²SCAN+rVV10's, unless a key names another method. An atom's number is its place in the cell, and a bonded neighbour is any atom within about 1.3 times the sum of the covalent radii, which at a saddle can be a mere contact. Energies count from the surface before the step, with any arriving gas far away. An imaginary wavenumber is from DFT's curvature along a direction that the optimiser's model gave, so its size is a lower limit. Stiff vibrations are the harmonic ones above 1300 cm⁻¹, of the atoms around the reacting bonds alone. A slab's gap and edges are those of the whole thin slab at its k-points, surface states and underside included, so they aren't the material's own. Those points omit Γ, so they can overstate even the slab's gap, and serve only to compare states. Where a molecule has no bound empty level, its LUMO is a state of its box. The dipole is the whole cell's, and is positive where its positive end is on top.", "in_order": [{"state": "the surface before the step", "is": "a minimum", "energy_eV": 0.0, "lengths_Å": {"O100–H112": 3.9, "O101–H112": 0.97, "O100–Ti91": 1.84, "O100–Ti93": 2.52}, "stiff_vibrations_per_cm": [3347, 3620], "bonded_neighbours_Å": {"Ti91": "O100 1.84, O88 1.85, O73 1.87, O82 1.92, O101 2.06", "Ti93": "O102 1.80, O84 1.95, O90 1.95, O75 2.10, O100 2.52, Br109 2.40", "O100": "H110 0.99, Ti91 1.84, Ti93 2.52", "O101": "H112 0.97, Ti92 2.04, Ti91 2.06", "H112": "O101 0.97"}, "bader_charges_e": {"Ti91": 2.31, "Ti93": 2.26, "O100": -1.2, "O101": -1.24, "H112": 0.6}, "gap_eV": {"r²SCAN+rVV10": 1.84, "HSE06-D3(BJ)": 2.75}, "band_edges_from_the_vacuum_eV": {"r²SCAN+rVV10": {"highest_filled": -7.08, "lowest_empty": -5.24}, "HSE06-D3(BJ)": {"highest_filled": -7.6, "lowest_empty": -4.84}}, "dipole_e_Å": -0.71}, {"state": "the path's start", "is": "a minimum", "lengths_Å": {"O100–H112": 1.81, "O101–H112": 0.98, "O100–Ti91": 1.82, "O100–Ti93": 4.22}, "other_bonds_since_the_reactants": "Ti91–Br111, Ti92–Br111, Ti93–O101 and Ti99–Br109 formed, and Ti92–O101, Ti93–Br109 and Ti99–Br111 parted"}, {"state": "the saddle", "is": "a saddle", "lengths_Å": {"O100–H112": 1.36, "O101–H112": 1.09, "O100–Ti91": 1.93, "O100–Ti93": 4.0}, "angles_deg": {"O101–H112–O100": 136, "Ti91–O100–H112": 76, "Ti93–O100–H112": 9}, "imaginary_wavenumber_per_cm": 582, "stiff_vibrations_per_cm": [1990, 3255], "bonded_neighbours_Å": {"Ti91": "O88 1.89, O82 1.92, O100 1.93, O73 2.01, O101 2.02, Br111 2.79", "Ti93": "O75 1.84, O102 1.86, O101 1.88, O84 1.91, O90 1.94", "O100": "H110 0.99, Ti91 1.93", "O101": "H112 1.09, Ti93 1.88, Ti91 2.02", "H112": "O101 1.09"}, "bader_charges_e": {"Ti91": 2.3, "Ti93": 2.33, "O100": -1.19, "O101": -1.22, "H112": 0.64}, "gap_eV": {"r²SCAN+rVV10": 1.91, "HSE06-D3(BJ)": 2.85}, "dipole_e_Å": -0.67, "other_bonds_since_the_reactants": "Ti91–Br111, Ti92–Br111 and Ti99–Br109 formed, and Ti92–O101, Ti93–Br109 and Ti99–Br111 parted"}, {"state": "the path's end", "is": "a minimum", "lengths_Å": {"O100–H112": 0.96, "O101–H112": 2.27, "O100–Ti91": 2.17, "O100–Ti93": 4.15}, "stiff_vibrations_per_cm": [1650, 2717, 3794], "bonded_neighbours_Å": {"Ti91": "O101 1.78, O82 1.92, O88 1.93, O73 1.98, O100 2.17, Br111 2.95", "Ti93": "O75 1.84, O101 1.86, O102 1.88, O84 1.92, O90 1.94", "O100": "H112 0.96, H110 1.02, Ti91 2.17", "O101": "Ti91 1.78, Ti93 1.86", "H112": "O100 0.96"}, "bader_charges_e": {"Ti91": 2.3, "Ti93": 2.33, "O100": -1.21, "O101": -1.09, "H112": 0.6}, "gap_eV": {"r²SCAN+rVV10": 2.0, "HSE06-D3(BJ)": 2.95}, "dipole_e_Å": -0.52, "other_bonds_since_the_reactants": "Ti91–Br111, Ti92–Br111, Ti93–O101 and Ti99–Br109 formed, and Ti92–O101, Ti93–Br109 and Ti99–Br111 parted"}, {"state": "the surface after the step", "is": "a minimum", "bonded_neighbours_Å": {"Ti91": "O101 1.77, O73 1.88, O88 1.89, O82 1.91, Br111 2.75", "Ti93": "O75 1.85, O102 1.90, O101 1.90, O84 1.92, O90 1.94", "O101": "Ti91 1.77, Ti93 1.90"}, "bader_charges_e": {"Ti91": 2.26, "Ti93": 2.33, "O101": -1.1}, "gap_eV": {"r²SCAN+rVV10": 1.75, "HSE06-D3(BJ)": 2.7}, "band_edges_from_the_vacuum_eV": {"r²SCAN+rVV10": {"highest_filled": -6.91, "lowest_empty": -5.17}, "HSE06-D3(BJ)": {"highest_filled": -7.45, "lowest_empty": -4.75}}, "dipole_e_Å": -0.66, "other_bonds_since_the_reactants": "Ti91–Br111, Ti92–Br111, Ti93–O101 and Ti99–Br109 formed, and Ti92–O101, Ti93–Br109 and Ti99–Br111 parted"}, {"state": "the leaving gas", "is": "a molecule of H₂O", "lengths_Å": {"O100–H112": 0.96}, "stiff_vibrations_per_cm": [1642, 3810, 3915], "bonded_neighbours_Å": {"O100": "H112 0.96, H110 0.96", "H112": "O100 0.96"}, "bader_charges_e": {"O100": -1.14, "H112": 0.57}, "homo_lumo_gap_eV": {"r²SCAN+rVV10": 7.22, "HSE06-D3(BJ)": 7.97}}]}, "structures": {"about": "Positions in Å of the reacting groups and the atoms that hold them, with the vacuum along +z. The minima and saddles are r²SCAN+rVV10's. The slab is periodic in its plane, so two bonded atoms may be printed a cell apart.", "the path's start": "O73 11.31 1.61 11.75; O75 11.32 -2.01 11.60; O82 13.10 2.02 13.36; O84 13.22 -1.86 13.20; O88 9.52 2.34 13.19; O90 9.41 -1.87 13.24; Ti91 11.22 1.82 13.83; Ti93 11.34 -1.98 13.43; O100 10.50 1.61 15.49; O101 11.35 -0.20 14.16; O102 11.31 -3.64 14.20; H110 9.51 1.60 15.56; Br111 11.49 4.29 15.23; H112 10.85 -0.10 15.00", "the saddle": "O73 11.31 1.61 11.75; O75 11.32 -1.98 11.62; O82 13.11 2.03 13.34; O84 13.22 -1.89 13.21; O88 9.52 2.31 13.19; O90 9.40 -1.88 13.24; Ti91 11.25 1.79 13.75; Ti93 11.33 -1.95 13.46; O100 10.50 1.40 15.49; O101 11.37 -0.19 14.12; O102 11.31 -3.65 14.20; H110 9.52 1.48 15.55; Br111 11.42 4.17 15.18; H112 10.85 0.18 15.00"}, "notes_on_the_results": {"doubts": ["The search met a form of the surface 0.20 eV below the one that it began from, and energies count from the lower. A state that doesn't share that form may be too high by about as much.", "The path's start lies 0.51 eV above the surface before the step. No path up to it was converged, so a higher saddle may lie there.", "By the path's start O100, O101, Br109 and Br111 have already moved by over 1 Å, with Ti91–Br111, Ti92–Br111, Ti93–O101 and Ti99–Br109 formed, and Ti92–O101, Ti93–O100, Ti93–Br109 and Ti99–Br111 parted. No saddle was located for that, and one may lie higher."]}, "run_times": ["search for the lowest product with the learned potential PET-MAD and D3(BJ), 2 runs (110 to 112 atoms): 514 to 583 s each on 16 vCPUs (AMD EPYC, Intel Xeon).", "r²SCAN+rVV10 relaxation, with the learned potential PET-MAD choosing the steps, 14 runs (108 to 112 atoms): 78 to 588 s each on 16 vCPUs (AMD EPYC, AMD EPYC 9755, Intel Xeon).", "r²SCAN+rVV10 single point, with a search for lower electronic states, 19 runs (108 to 112 atoms): 189 to 712 s each on 16 vCPUs (AMD EPYC, AMD EPYC 9755, Intel Xeon, Intel Xeon 6975P-C).", "r²SCAN+rVV10 relaxation of a molecule in the DFT code, with the learned potential PET-MAD choosing the steps, 2 runs (2 to 3 atoms): 13 to 16 s each on 8 vCPUs (AMD EPYC).", "r²SCAN+rVV10 single point of a molecule in the DFT code, with a search for lower electronic states, 2 runs (2 to 3 atoms): 15 to 16 s each on 8 vCPUs (AMD EPYC).", "relaxations with the learned potential PET-MAD and D3(BJ), 2 runs (112 atoms): 472 to 912 s each on 8 vCPUs (AMD EPYC).", "search for the step's paths with the learned potential PET-MAD and D3(BJ) (112 atoms): 2,187 s on 16 vCPUs (AMD EPYC).", "starts for a second search with the learned potential PET-MAD and D3(BJ) (112 atoms): 542 s on 8 vCPUs (AMD EPYC).", "searches for saddles and their ends with a learned potential, and not DFT (112 atoms): 38 s on one shared H100.", "single points on a second search's paths with the learned potential PET-MAD and D3(BJ) (112 atoms): 59 s on 4 vCPUs (Intel Xeon).", "r²SCAN+rVV10 search for saddles and their ends in the DFT code, with the learned potential PET-MAD choosing the steps (112 atoms): 1,399 s on 16 vCPUs (Intel Xeon).", "rev-vdW-DF2 single point, with a search for lower electronic states, 3 runs (109 to 112 atoms): 170 to 307 s each on 16 vCPUs (AMD EPYC 9755, Intel Xeon, Intel Xeon 6975P-C).", "RPBE single point, with a search for lower electronic states, 3 runs (109 to 112 atoms): 107 to 163 s each on 16 vCPUs (AMD EPYC, AMD EPYC 9755, Intel Xeon 6975P-C).", "HSE06-D3(BJ) single point, with a search for lower electronic states, 3 runs (109 to 112 atoms): 30 to 32 s each on one H100.", "ωB97M-V single point, with a search for lower electronic states, 3 runs (109 to 112 atoms): 62 to 72 s each on one H100.", "rev-vdW-DF2 single point of a molecule in the DFT code, with a search for lower electronic states (3 atoms): 13 s on 8 vCPUs (Intel Xeon).", "RPBE single point of a molecule in the DFT code, with a search for lower electronic states (3 atoms): 10 s on 8 vCPUs (AMD EPYC 9755).", "HSE06-D3(BJ) single point of a molecule in the DFT code, with a search for lower electronic states (3 atoms): 15 s on 8 vCPUs (Intel Xeon).", "ωB97M-V single point of a molecule in the DFT code, with a search for lower electronic states (3 atoms): 64 s on 8 vCPUs (Intel Xeon).", "rev-vdW-DF2 single points on 3 structures in the DFT code, with a search for lower electronic states (112 atoms): 533 s on 16 vCPUs (Intel Xeon).", "RPBE single points on 3 structures in the DFT code, with a search for lower electronic states (112 atoms): 471 s on 16 vCPUs (AMD EPYC).", "HSE06-D3(BJ) single points on 3 structures in the DFT code, with a search for lower electronic states (112 atoms): 88 s on one H100.", "ωB97M-V single points on 3 structures in the DFT code, with a search for lower electronic states (112 atoms): 223 s on one H100.", "r²SCAN+rVV10 force constants by finite differences in the DFT code, 4 runs (109 to 112 atoms): 1,012 to 3,147 s each on 16 vCPUs (AMD EPYC, Intel Xeon).", "r²SCAN+rVV10 force constants by finite differences in the DFT code (3 atoms): 70 s on 8 vCPUs (Intel Xeon)."]}